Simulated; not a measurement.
{"material": "amorphous SiO₂/largely crystalline HfO₂ with an oxide layer of 50% Ce and 50% Zr", "family": "dipole layers between amorphous silica and largely crystalline hafnia", "design": {"dopant": "Ce", "codopant": "Zr", "share": 50}, "added_cations_1e14_per_cm2": {"Ce": 3.63, "Zr": 3.63}, "method": "Learned potentials made this structure. NEP89 quenched the two films, and PET-MAD relaxed them, and then, with every mass set to 25 u, melted the middle of the stack at 5000 K, held it at 3200 K for 4.5 ps, cooled it to 1400 K in 9 ps and then to 100 K, and relaxed it. r²SCAN at 500 eV (PAW, Γ point, dipole correction) then relaxed it for up to 12 steps, towards 0.12 eV/Å. Atoms tagged 0 stayed where the potentials put them, and those tagged 2 moved as one body. The undoped stacks' and crystalline oxides' values were calculated beforehand in the DFT code, with the same PAW files. A threshold shift is the vacuum step of a blank, which is the same stack with a layer of HfO₂, less this stack's.", "check_against_measurements": "This method missed its check: for six elements, differences between mean shifts were 0.32 V off, where 0.25 was allowed and predicting no change gives 0.44. That supports a large change's direction, and not its size. The other quantities are unchecked. No measured shift was compared for Ce. No measured shift was compared for Zr.", "limits": "There is no silicon channel, gate metal or fixed charge, and the layer was put at the interface by hand. The potentials have no explicit long-range electrostatics. PET-MAD's energies favour large dipoles more than r²SCAN's do, so it probably exaggerates differences between layers. The slab's free faces can set its gap. The melt's height is fixed by an assumed volume for each oxide, which the added thickness mostly repeats.", "note": "This is one small glass. Its step scatters from glass to glass by 0.6 to 1.2 V, depending on the layer, so only the mean of many is a prediction. A state's shares are as the DFT code divides it among the atoms, and another division would give other shares.", "zero_of_the_shifts": "The blank only adds HfO₂ to HfO₂, which should shift nothing, yet its vacuum step lies 0.26 ± 0.05 V from that of the stack with no layer, for an unknown cause. So the zero of these shifts is unsure by about that much, and those from the blank were mostly more negative than the measured ones.", "threshold_shift_of_all_cells_V": {"mean": -0.404, "standard_error": 0.06, "cells": 124, "mean_from_the_stack_with_no_layer": -0.144}, "r2SCAN": {"vacuum_step_hafnia_less_silica_eV": -0.329, "slab_gap_eV": 1.705, "highest_filled_state_shares": {"O": 0.94, "Si": 0.0, "Hf": 0.03, "Ce": 0.01, "Zr": 0.01}, "lowest_empty_state_shares": {"O": 0.04, "Si": 0.0, "Hf": 0.0, "Ce": 0.96, "Zr": 0.0}, "threshold_shift_V": -1.294, "largest_force_left_eV_per_angstrom": 0.085, "dopants": {"Ce": {"effective_coordination_number": 4.77, "oxygen_bond_angstrom": 2.2, "share_of_its_oxygens_on_Si": 0.16, "share_of_its_oxygens_on_Hf": 0.68}, "Zr": {"effective_coordination_number": 4.84, "oxygen_bond_angstrom": 2.061, "share_of_its_oxygens_on_Si": 0.28, "share_of_its_oxygens_on_Hf": 0.67}}, "Si_O_Si_bridges": 44, "oxygens_on_one_Si": 8, "O_O_bonds": 0}, "structure_from_the_learned_potentials": {"cell_angstrom": [10.5, 10.5, 29.0], "elements": "O Si O Si O O O Si Si Si Si O O O O O O O Si O O O O O O O O Si Si O O O Si Si Si Si O O O O O Si O Si Si O O Si O O O Si Si Si O O Si O O O O O O O O O O Si Si O O Si O O O O Hf O Hf O Hf O O O O O O O Hf O O O O Hf O Hf Hf Hf Hf Hf O O O O O O O O Hf Hf O O O O O O O O Hf Hf O O Hf O Hf O O Hf O Hf O Hf O O Hf O Hf O Hf Hf O Hf O O Ce O O Ce O O O O O O Ce O O Zr Zr Zr O Ce O O O O O Zr", "tags": "111000110111011110001100110111010010110011110001111000000001000001000001122112111111121221121221221122221211112111222112122222222112112122121122111111111111111111111111", "positions_angstrom": [[0.454, 7.85, 11.606], [2.666, 3.356, 13.982], [6.925, 2.488, 10.041], [8.991, 2.382, 6.287], [5.299, 9.043, 7.186], [9.316, 6.219, 5.201], [2.82, 1.656, 10.554], [9.624, 1.316, 11.143], [4.609, 7.704, 7.769], [1.822, 2.904, 10.915], [6.987, 2.498, 11.702], [1.828, 9.863, 10.031], [9.418, 9.768, 7.548], [0.275, 2.418, 10.866], [9.658, 5.792, 9.865], [2.723, 6.289, 16.661], [4.29, 5.189, 9.543], [3.86, 3.095, 8.074], [1.38, 1.75, 6.646], [6.755, 5.609, 5.193], [2.217, 3.178, 12.438], [4.92, 7.62, 9.354], [10.026, 8.776, 5.2], [5.055, 3.831, 5.934], [8.775, 6.485, 12.268], [8.928, 0.923, 9.724], [8.08, 2.36, 7.641], [5.47, 6.207, 10.007], [1.842, 6.205, 13.222], [3.095, 6.91, 12.474], [10.437, 7.407, 7.398], [6.938, 3.98, 12.338], [5.292, 5.45, 5.867], [2.692, 6.386, 6.218], [2.547, 0.667, 9.311], [8.342, 5.941, 8.826], [5.55, 6.545, 11.618], [0.793, 5.502, 12.121], [0.071, 2.704, 6.559], [8.96, 0.892, 5.582], [2.037, 4.046, 9.765], [4.618, 7.421, 12.726], [9.555, 3.894, 17.44], [0.553, 9.311, 10.858], [9.948, 10.167, 6.05], [8.339, 5.241, 7.386], [8.464, 3.611, 5.368], [7.613, 1.5, 8.945], [10.363, 10.463, 11.791], [9.775, 9.153, 15.513], [7.616, 9.188, 13.895], [4.161, 2.634, 6.552], [5.199, 0.071, 7.701], [8.218, 5.172, 5.767], [0.951, 0.298, 6.047], [2.693, 2.35, 5.88], [10.4, 7.28, 5.768], [2.547, 5.174, 7.311], [3.906, 0.121, 8.679], [9.966, 8.936, 9.791], [8.208, 7.57, 8.667], [5.4, 6.366, 7.234], [3.919, 6.022, 5.184], [6.625, 0.3, 8.408], [1.715, 1.569, 8.209], [5.836, 1.515, 12.22], [4.995, 1.237, 6.575], [9.597, 8.398, 8.398], [3.162, 4.442, 8.639], [3.12, 7.67, 7.112], [1.366, 6.71, 5.366], [10.108, 6.334, 11.361], [4.55, 7.677, 18.344], [1.902, 9.684, 23.812], [1.903, 6.186, 23.817], [6.228, 4.472, 15.078], [6.616, 4.465, 19.446], [1.9, 2.683, 23.813], [1.763, 4.482, 16.574], [0.164, 6.135, 20.227], [4.763, 1.022, 19.408], [6.144, 6.332, 20.225], [5.603, 2.764, 20.223], [6.663, 9.0, 17.219], [3.878, 3.998, 16.441], [4.307, 4.436, 21.803], [1.443, 8.102, 18.734], [9.556, 4.441, 21.802], [3.053, 7.934, 23.388], [0.419, 2.568, 20.222], [8.472, 1.864, 12.113], [9.56, 7.934, 21.803], [1.528, 4.327, 18.56], [3.049, 0.934, 23.385], [6.828, 0.936, 21.999], [3.186, 4.359, 19.86], [0.467, 9.684, 22.283], [5.718, 6.185, 22.287], [6.476, 8.01, 19.009], [10.077, 7.95, 19.595], [9.553, 0.94, 21.8], [1.582, 4.436, 21.998], [9.593, 9.688, 23.751], [9.591, 2.688, 23.753], [9.526, 7.542, 17.715], [9.595, 6.186, 23.759], [3.041, 2.263, 19.663], [6.971, 0.96, 18.773], [1.445, 0.985, 19.28], [10.018, 4.293, 19.541], [6.832, 4.437, 21.997], [5.24, 0.509, 15.103], [2.727, 0.432, 14.089], [1.619, 1.007, 17.355], [4.303, 0.935, 21.803], [7.154, 6.185, 23.816], [4.344, 9.686, 23.76], [4.512, 1.37, 17.386], [3.034, 0.533, 16.077], [8.299, 0.936, 23.385], [3.028, 10.215, 19.565], [4.344, 6.183, 23.756], [8.303, 7.935, 23.387], [1.587, 7.935, 21.997], [3.049, 4.433, 23.387], [7.151, 2.688, 23.814], [6.834, 7.934, 21.999], [5.714, 2.687, 22.286], [7.153, 9.684, 23.813], [8.558, 0.48, 19.919], [6.612, 3.619, 17.57], [5.715, 9.684, 22.288], [2.848, 6.249, 20.297], [5.515, 9.564, 20.098], [0.464, 2.686, 22.284], [2.853, 9.123, 16.3], [8.301, 4.436, 23.386], [1.578, 0.935, 21.996], [8.232, 2.364, 17.67], [0.466, 6.186, 22.287], [9.594, 0.954, 18.346], [8.774, 5.848, 16.949], [4.309, 7.941, 21.806], [4.341, 2.685, 23.755], [1.167, 7.909, 16.516], [1.067, 7.277, 14.161], [6.765, 6.433, 17.471], [4.859, 5.965, 16.651], [6.931, 5.609, 9.597], [0.188, 9.884, 20.185], [4.67, 4.831, 18.744], [0.248, 5.792, 16.26], [2.492, 5.014, 14.151], [8.299, 3.026, 19.691], [7.431, 10.094, 15.802], [8.221, 9.002, 19.676], [4.152, 2.709, 14.158], [3.287, 8.094, 19.772], [4.503, 0.436, 13.266], [6.933, 5.551, 13.594], [1.722, 2.899, 15.22], [9.411, 8.159, 13.788], [4.681, 9.016, 12.627], [7.451, 1.816, 15.888], [8.295, 6.325, 14.949], [5.326, 6.809, 14.069], [8.42, 5.51, 19.055], [5.453, 2.703, 15.878]]}, "structure_after_r2SCAN": {"cell_angstrom": [10.5, 10.5, 29.0], "elements": "O Si O Si O O O Si Si Si Si O O O O O O O Si O O O O O O O O Si Si O O O Si Si Si Si O O O O O Si O Si Si O O Si O O O Si Si Si O O Si O O O O O O O O O O Si Si O O Si O O O O Hf O Hf O Hf O O O O O O O Hf O O O O Hf O Hf Hf Hf Hf Hf O O O O O O O O Hf Hf O O O O O O O O Hf Hf O O Hf O Hf O O Hf O Hf O Hf O O Hf O Hf O Hf Hf O Hf O O Ce O O Ce O O O O O O Ce O O Zr Zr Zr O Ce O O O O O Zr", "tags": "111000110111011110001100110111010010110011110001111000000001000001000001122112111111121221121221221122221211112111222112122222222112112122121122111111111111111111111111", "positions_angstrom": [[0.531, 7.816, 11.485], [2.677, 3.377, 13.926], [6.945, 2.519, 10.006], [8.991, 2.382, 6.287], [5.299, 9.043, 7.186], [9.316, 6.219, 5.201], [2.827, 1.654, 10.55], [9.624, 1.308, 11.132], [4.609, 7.704, 7.769], [1.819, 2.905, 10.89], [7.008, 2.547, 11.666], [1.809, 9.864, 9.974], [9.418, 9.768, 7.548], [0.286, 2.392, 10.844], [9.676, 5.768, 9.818], [2.682, 6.407, 16.545], [4.284, 5.188, 9.543], [3.86, 3.095, 8.074], [1.38, 1.75, 6.646], [6.755, 5.609, 5.193], [2.231, 3.255, 12.382], [4.912, 7.619, 9.351], [10.026, 8.776, 5.2], [5.055, 3.831, 5.934], [8.76, 6.58, 12.15], [8.93, 0.918, 9.714], [8.08, 2.36, 7.641], [5.468, 6.205, 9.996], [1.781, 6.215, 13.176], [3.076, 6.823, 12.416], [10.437, 7.407, 7.398], [6.991, 4.041, 12.258], [5.292, 5.45, 5.867], [2.692, 6.386, 6.218], [2.549, 0.672, 9.304], [8.342, 5.941, 8.826], [5.538, 6.552, 11.603], [0.736, 5.483, 12.1], [0.071, 2.704, 6.559], [8.96, 0.892, 5.582], [2.019, 4.04, 9.733], [4.559, 7.438, 12.67], [9.545, 3.971, 17.291], [0.554, 9.307, 10.817], [9.948, 10.167, 6.05], [8.339, 5.241, 7.386], [8.464, 3.611, 5.368], [7.616, 1.5, 8.941], [10.359, 10.441, 11.772], [9.635, 9.265, 15.341], [7.516, 9.218, 13.677], [4.161, 2.634, 6.552], [5.199, 0.071, 7.701], [8.218, 5.172, 5.767], [0.951, 0.298, 6.047], [2.693, 2.35, 5.88], [10.4, 7.28, 5.768], [2.547, 5.174, 7.311], [3.906, 0.121, 8.679], [9.914, 8.963, 9.794], [8.208, 7.57, 8.667], [5.4, 6.366, 7.234], [3.919, 6.022, 5.184], [6.625, 0.3, 8.408], [1.715, 1.569, 8.209], [5.839, 1.578, 12.157], [4.995, 1.237, 6.575], [9.597, 8.398, 8.398], [3.162, 4.442, 8.639], [3.12, 7.67, 7.112], [1.366, 6.71, 5.366], [10.11, 6.346, 11.305], [4.519, 7.78, 18.235], [1.906, 9.783, 23.662], [1.908, 6.285, 23.667], [6.227, 4.57, 14.962], [6.618, 4.564, 19.283], [1.905, 2.782, 23.663], [1.755, 4.583, 16.458], [0.156, 6.234, 20.074], [4.739, 1.124, 19.259], [6.151, 6.424, 20.078], [5.59, 2.866, 20.064], [6.599, 9.042, 17.084], [3.866, 4.126, 16.309], [4.312, 4.535, 21.653], [1.426, 8.209, 18.587], [9.561, 4.541, 21.652], [3.057, 8.034, 23.238], [0.418, 2.675, 20.079], [8.48, 1.886, 12.09], [9.565, 8.033, 21.653], [1.534, 4.435, 18.426], [3.054, 1.033, 23.235], [6.832, 1.036, 21.85], [3.2, 4.454, 19.742], [0.471, 9.783, 22.133], [5.722, 6.285, 22.137], [6.457, 8.116, 18.902], [10.066, 8.039, 19.448], [9.558, 1.04, 21.65], [1.586, 4.535, 21.848], [9.598, 9.787, 23.601], [9.596, 2.788, 23.603], [9.53, 7.631, 17.55], [9.599, 6.285, 23.609], [3.033, 2.361, 19.52], [6.966, 1.051, 18.613], [1.43, 1.077, 19.174], [10.025, 4.388, 19.398], [6.836, 4.536, 21.847], [5.152, 0.511, 14.94], [2.658, 0.619, 13.833], [1.572, 1.124, 17.258], [4.308, 1.034, 21.653], [7.159, 6.284, 23.666], [4.349, 9.786, 23.611], [4.461, 1.496, 17.209], [2.915, 0.779, 15.873], [8.303, 1.035, 23.235], [3.022, 10.314, 19.428], [4.349, 6.282, 23.606], [8.308, 8.034, 23.237], [1.591, 8.034, 21.847], [3.054, 4.532, 23.237], [7.155, 2.787, 23.664], [6.839, 8.033, 21.849], [5.718, 2.786, 22.137], [7.157, 9.784, 23.663], [8.533, 0.57, 19.79], [6.614, 3.694, 17.417], [5.719, 9.784, 22.138], [2.827, 6.338, 20.165], [5.528, 9.68, 19.957], [0.469, 2.785, 22.134], [2.685, 9.36, 16.046], [8.306, 4.535, 23.236], [1.583, 1.034, 21.846], [8.232, 2.428, 17.52], [0.471, 6.286, 22.137], [9.587, 1.064, 18.246], [8.763, 5.934, 16.813], [4.314, 8.04, 21.656], [4.345, 2.784, 23.605], [1.125, 8.004, 16.376], [1.029, 7.346, 14.05], [6.75, 6.497, 17.37], [4.828, 6.095, 16.543], [6.924, 5.614, 9.584], [0.183, 9.972, 20.044], [4.664, 4.934, 18.601], [0.225, 5.857, 16.106], [2.374, 5.02, 14.148], [8.289, 3.132, 19.531], [7.257, 10.119, 15.582], [8.22, 9.088, 19.51], [4.179, 2.791, 14.078], [3.246, 8.19, 19.652], [4.448, 0.468, 13.098], [6.91, 5.637, 13.504], [1.793, 2.844, 15.185], [9.367, 8.285, 13.624], [4.56, 9.024, 12.485], [7.4, 1.848, 15.754], [8.262, 6.445, 14.822], [5.276, 6.902, 14.033], [8.434, 5.611, 18.901], [5.463, 2.799, 15.79]]}, "run_times": ["melt and quench of 2 cells with the learned potential PET-MAD, 64 runs (168 atoms): 3,961 to 6,236 s each on 4 vCPUs (AMD EPYC, Intel Xeon).", "r²SCAN relaxation, 126 runs (168 atoms): 419 to 7,261 s each on 16 vCPUs (AMD EPYC, Intel Xeon).", "HSE06 single point, 4 runs (168 atoms): 572 to 2,660 s each on 16 vCPUs (AMD EPYC, Intel Xeon).", "r²SCAN relaxation, with no result as it passed its time limit: 21,604 s on 16 vCPUs (AMD EPYC)."]}